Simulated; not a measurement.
{"formula": "Sr3In2Sn2", "space_group": "C2/m", "property": "optical response and colour of a metal", "method": {"name": "r²SCAN", "program": "dft", "known_error": "In our tests on 21 metals, its reflectance near 633 nm missed the measured one by 4 percentage points in the median, but by 19 to 28 in copper, TiN and AuAl₂, and in an earlier test by 38 in VN."}, "notes": ["The spectrum is that of independent particles, without local fields or spin–orbit coupling. The free electrons' damping isn't calculated, but taken as 0.1 eV. The transitions between bands are smeared by 0.1 eV, and their lifetimes, which would smooth peaks and dips, are left out.", "A reflectance is a flat surface's at normal incidence, and the colour is that of its mirror reflection in daylight. They and ε are means over polarisations. The film is free-standing and has that mean ε, and the sunlight is AM1.5G. The sphere is far smaller than the wavelength, and a value for a range is a mean over photon energy.", "The lowest plasmon is taken as the first energy at which ε₁ rises through zero with an ε₂ under 2, or under 5 if that zero is sharp. The strongest peak of energy loss can lie far higher. Over 8 eV ε₁ often grazes zero, so the plasmon can be many eV wide, and another zero could have counted. Its energy hasn't been tested against measurement."], "caution": "The crystal's structure or ground state is in some doubt; see the notes after the results.", "structure": {"cell": {"a": 12.281, "b": 4.903, "c": 8.671, "beta": 113.78}, "sites": [["Sr", "2a", 0, 0, 0], ["Sr", "4i", 0.1753, 0, 0.6312], ["In", "4i", 0.3126, 0, 0.0597], ["Sn", "4i", 0.4659, 0, 0.6529]], "relaxed_in": "r²SCAN", "starting_structure": "a calculated one from the Alexandria database"}, "values": {"unscreened_plasma_energy_of_free_electrons_eV": 2.69, "least_unscreened_plasma_energy_over_polarisations_eV": 1.86, "polarisation_of_plasmon_and_onset": "in the direction in which the crystal conducts best", "lowest_plasmon_eV": 10.95, "interband_onset_eV": null, "reflectance_percent": {"450 nm": 45, "550 nm": 47, "633 nm": 44, "650 nm": 43}, "permittivity_at_633_nm": {"ε1": 7.6, "ε2": 15}, "interband_ε2": {"0.5 eV": 11, "0.75 eV": 13, "1 eV": 12, "1.25 eV": 13, "1.5 eV": 18, "2 eV": 16, "3 eV": 13, "5 eV": 5.3}, "colour_CIELAB": {"L*": 74, "a*": -3, "b*": 2, "C*": 3}, "sunlight_absorbed_by_an_opaque_piece_percent": 54, "daylight_through_a_10_nm_film_percent": 28, "width_of_hyperbolic_range_eV": 0.17, "absorption_of_a_small_sphere_in_water_um2_per_um3": {"400 to 700 nm": 17, "700 to 1350 nm": 5.7}, "mean_interband_ε2_from_800_to_2500_nm": 13}, "ground_state": {"method": "r²SCAN", "program": "dft", "energy_above_hull_meV_per_atom": 63, "magnetic_order": "none"}, "notes_on_the_results": {"notes": ["The free electrons' plasma energy is 2.69 eV (3.4 along b, 2.6 at 7° from c and 1.9 nearly perpendicular to the bc plane). The plasmon is given for light polarised in the direction in which the crystal conducts best. That polarisation's ε₁ first rises through zero at 1.01 eV, but with an ε₂ of 6.4 that is too damped to count as a plasmon. The lowest zero that is sharp, or has little loss, is the plasmon at 10.95 eV.", "Up to 8 eV, the mean ε₂ of the transitions between bands has local peaks of 17 at 1.6 eV and 17 at 2.1 eV. For light polarised in the direction in which the crystal conducts best, the ε₂ of the transitions between bands is already over 1 at 0.3 eV, the lowest energy that is looked at, so no onset is given. A clear window, in which it stays under 1 just above the plasmon, is looked for only where the plasmon lies under 5 eV.", "At 633 nm, by axis, ε is 2.2 + 16i at 4° from c, 5.2 + 10i along b and 15 + 17i nearly perpendicular to the bc plane. Depending on the polarisation, the reflectance runs from 37 to 47%, a contrast of 10 points.", "The absorption of a small sphere of it in water has no strong, clear peak between 0.5 and 5 eV, but rises to 101 μm² per μm³ by 5 eV. The sphere's plasmon needs ε₁ near −3.5 and a small ε₂.", "From 0.52 eV to 0.69 eV the crystal is hyperbolic: ε₁ is negative for one polarisation and positive for another, and in both larger in size than ε₂. The loss matters least at 0.60 eV, where ε is −19 + 14i along b and 14 + 11i nearly perpendicular to the bc plane. Its lower end is set by the positive ε₁, and just beyond it ε is 10 + 11i nearly perpendicular to the bc plane. Its upper end is set by the negative ε₁, and just beyond it ε is −12 + 12i along b.", "The remaining notes are on the crystal's structure and ground state.", "Another structure of this formula, one built by analogy with a form of Sr₃Al₂Sn₂, in space group Immm, lies 33 meV per atom below the crystal."]}, "run_times": {"this_property": ["r²SCAN single point with independent-particle optics (7 atoms, 288 k-points, 122 bands, k·p interpolation between the k-points): 3.4 min on 4 vCPUs (Intel Xeon)."]}}